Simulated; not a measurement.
{"formula": "FeP4", "space_group": "P2_1/c", "property": "relaxed structure and ground state", "method": {"name": "vdW-DF3-opt2", "program": "VASP 6.6.1", "in_general": "The crystal is relaxed with density functional theory in VASP, a plane-wave PAW code, using vdW-DF3-opt2, a nonlocal van der Waals functional, with spin. DFT starts from a learned potential's guess (PET-MAD or PET-OMat) where that lies near the starting structure, and from the starting structure too where the guess goes far. A few collinear magnetic orders are tried wherever a moment survives, and the relaxation keeps the starting symmetry unless such an order lowers it. All this is at 0 K, for perfectly ordered crystals, without zero-point energy, spin–orbit coupling or a Hubbard U. VASP gives the energies, forces and stresses, and our own optimiser moves the atoms and the cell, with the stress corrected for the finite cutoff."}, "values": {"volume_Å3_per_atom": 14.38, "density_g_per_cm3": 4.15, "formation_energy_eV_per_atom": -0.436, "band_gap_eV": 0.89, "least_direct_gap_eV": 0.93, "magnetic_order": "none"}, "structure": {"cell": {"a": 4.61, "b": 13.659, "c": 6.994, "beta": 101.55}, "sites": [["Fe", "2a", 0, 0, 0], ["Fe", "4e", 0.1419, 0.17, 0.3807], ["P", "4e", 0.0689, 0.7248, 0.8655], ["P", "4e", 0.194, 0.5541, 0.2503], ["P", "4e", 0.2616, 0.6123, 0.6951], ["P", "4e", 0.3442, 0.1071, 0.1455], ["P", "4e", 0.3673, 0.0563, 0.5698], ["P", "4e", 0.4927, 0.22, 0.9671]], "relaxed_in": "vdW-DF3-opt2", "starting_structure": "a calculated one from the Materials Project", "before_relaxation": {"space_group": "P2_1/c", "cell": {"a": 4.608, "b": 13.618, "c": 6.985, "beta": 101.53}, "sites": [["Fe", "2a", 0, 0, 0], ["Fe", "4e", 0.1422, 0.1695, 0.3813], ["P", "4e", 0.0733, 0.7249, 0.8643], ["P", "4e", 0.1967, 0.5535, 0.2505], ["P", "4e", 0.264, 0.613, 0.6954], ["P", "4e", 0.3458, 0.1073, 0.1465], ["P", "4e", 0.3687, 0.0559, 0.5707], ["P", "4e", 0.4926, 0.2193, 0.9687]]}}, "notes_on_the_results": {"notes": ["Relaxed FeP₄: space group P2_1/c, 30 atoms in the primitive cell, 14.38 Å³ per atom, 4.15 g/cm³", "Neighbours: Fe1 and Fe2 have 6 P at 2.17 to 2.31 Å [FeP₆ octahedron, angles 78 to 102°]. P1, P2 and P4 have 2 P at 2.18 to 2.25 Å and 2 Fe at 2.22 to 2.31 Å. P3, P5 and P6 have 3 P at 2.18 to 2.30 Å and 1 Fe at 2.17 to 2.24 Å. The shortest Fe–Fe distance is 3.49 Å.", "Formation energy: −0.436 eV per atom, from ferromagnetic bcc Fe (space group Im-3m) and black P (space group Cmce; measured enthalpies usually start from red P or else from white P, which lies higher).", "Magnetism: no moments survive from a start with parallel spins.", "Band gap (vdW-DF3-opt2): 0.89 eV, indirect, from a point near k = (0.19, 0, −0.41) to a point near k = (0.19, 0, −0.25). At their nearest, the two edges' k-points lie 0.14 Å⁻¹ apart. The least direct gap is 0.93 eV, at a point near k = (0.22, 0, −0.33). Here k is in the reciprocal axes of the conventional cell."]}, "run_times": {"this_calculation": ["The learned potential PET-OMat, first guess at the structure, which DFT may not use (30 atoms): 12 s on 4 vCPUs (AMD EPYC).", "VASP, vdW-DF3-opt2 single point, 2 runs (30 atoms): 3.1 min (12 k-points, spin-polarised, light settings) and 6.1 min (56 k-points) on 32 vCPUs (AMD EPYC).", "The learned potential PET-OMat, finite-difference Hessian to precondition DFT's relaxation (30 atoms): 11 s on 4 vCPUs (AMD EPYC).", "VASP, vdW-DF3-opt2 relaxation (30 atoms, 12 k-points, 4 steps): 5.3 min on 32 vCPUs (AMD EPYC).", "VASP, vdW-DF3-opt2 single point with band energies (30 atoms, 56 k-points, bands at 157 k-points): 22 min on 32 vCPUs (AMD EPYC).", "Together these used 19 vCPU-hours."]}}